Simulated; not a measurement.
{"material": "amorphous SiO₂/largely crystalline HfO₂ with an oxide layer of 75% Ca and 25% Nb", "family": "dipole layers between amorphous silica and largely crystalline hafnia", "design": {"dopant": "Nb", "codopant": "Ca", "share": 75}, "added_cations_1e14_per_cm2": {"Ca": 5.44, "Nb": 1.81}, "method": "Learned potentials made this structure. NEP89 quenched the two films, and PET-MAD relaxed them, and then, with every mass set to 25 u, melted the middle of the stack at 5000 K, held it at 3200 K for 4.5 ps, cooled it to 1400 K in 9 ps and then to 100 K, and relaxed it. r²SCAN at 500 eV (PAW, Γ point, dipole correction) then relaxed it for up to 12 steps, towards 0.12 eV/Å. Atoms tagged 0 stayed where the potentials put them, and those tagged 2 moved as one body. The undoped stacks' and crystalline oxides' values were calculated beforehand in the DFT code, with the same PAW files. A threshold shift is the vacuum step of a blank, which is the same stack with a layer of HfO₂, less this stack's.", "check_against_measurements": "This method missed its check: for six elements, differences between mean shifts were 0.32 V off, where 0.25 was allowed and predicting no change gives 0.44. That supports a large change's direction, and not its size. The other quantities are unchecked. No measured shift was compared for Ca. No measured shift was compared for Nb.", "limits": "There is no silicon channel, gate metal or fixed charge, and the layer was put at the interface by hand. The potentials have no explicit long-range electrostatics. PET-MAD's energies favour large dipoles more than r²SCAN's do, so it probably exaggerates differences between layers. The slab's free faces can set its gap. The melt's height is fixed by an assumed volume for each oxide, which the added thickness mostly repeats.", "note": "This is one small glass. Its step scatters from glass to glass by 0.6 to 1.2 V, depending on the layer, so only the mean of many is a prediction. A state's shares are as the DFT code divides it among the atoms, and another division would give other shares.", "zero_of_the_shifts": "The blank only adds HfO₂ to HfO₂, which should shift nothing, yet its vacuum step lies 0.26 ± 0.05 V from that of the stack with no layer, for an unknown cause. So the zero of these shifts is unsure by about that much, and those from the blank were mostly more negative than the measured ones.", "threshold_shift_of_all_cells_V": {"mean": -0.777, "standard_error": 0.077, "cells": 128, "mean_from_the_stack_with_no_layer": -0.513}, "r2SCAN": {"vacuum_step_hafnia_less_silica_eV": 0.466, "slab_gap_eV": 3.559, "highest_filled_state_shares": {"O": 0.96, "Si": 0.0, "Hf": 0.04, "Ca": 0.0, "Nb": 0.0}, "lowest_empty_state_shares": {"O": 0.59, "Si": 0.16, "Hf": 0.02, "Ca": 0.06, "Nb": 0.17}, "threshold_shift_V": -1.835, "largest_force_left_eV_per_angstrom": 0.117, "dopants": {"Ca": {"effective_coordination_number": 4.69, "oxygen_bond_angstrom": 2.323, "share_of_its_oxygens_on_Si": 0.5, "share_of_its_oxygens_on_Hf": 0.42}, "Nb": {"effective_coordination_number": 4.14, "oxygen_bond_angstrom": 1.884, "share_of_its_oxygens_on_Si": 0.0, "share_of_its_oxygens_on_Hf": 0.6}}, "Si_O_Si_bridges": 44, "oxygens_on_one_Si": 8, "O_O_bonds": 0}, "structure_from_the_learned_potentials": {"cell_angstrom": [10.5, 10.5, 29.0], "elements": "O O Si O O O O Si Si O O Si O O O Si O O Si Si Si O O Si O O O Si O O Si Si O O O O O Si Si O O O Si Si O O Si O O Si O O O O O O O O O Si O Si Si O O O O Si Si O O Si Hf O O O Hf Hf O O O Hf O Hf O Hf Hf O O Hf Hf O O O O Hf O O O O Hf Hf O Hf Hf O O O O O O O O O Hf Hf Hf Hf O O O O O Hf O O Hf O O O O Hf O O O Hf Hf O O O Hf O O O Ca Ca Ca Nb Ca O O O O O Nb O O O O O O Ca Ca", "tags": "1000101110101100011011011111001100111011010100010001010111100101000010001122121211112122222221222112121221121122111212221221111111121222112212211111111111111111111", "positions_angstrom": [[1.409, 1.966, 12.273], [0.514, 7.755, 8.098], [7.578, 5.099, 6.136], [5.448, 2.96, 7.49], [9.698, 0.014, 11.355], [6.96, 9.418, 5.919], [9.902, 6.229, 9.952], [0.797, 2.462, 10.845], [2.652, 0.529, 9.56], [1.35, 4.02, 5.552], [9.753, 2.754, 15.222], [0.034, 3.964, 6.536], [1.295, 1.438, 9.688], [3.702, 7.765, 14.208], [3.249, 5.728, 5.782], [6.077, 6.374, 8.39], [7.47, 6.648, 5.562], [1.39, 3.897, 10.516], [9.054, 1.005, 10.295], [3.808, 7.034, 6.546], [2.953, 1.299, 12.345], [9.637, 2.514, 10.733], [5.039, 7.69, 5.717], [7.24, 9.982, 14.654], [8.8, 5.884, 12.316], [7.573, 8.84, 10.294], [7.426, 0.947, 10.496], [4.586, 3.914, 11.368], [6.71, 7.757, 7.823], [0.316, 5.029, 7.728], [6.707, 10.17, 9.723], [5.231, 7.951, 13.814], [4.504, 6.445, 7.92], [2.979, 3.756, 7.623], [7.59, 9.048, 15.938], [3.042, 0.221, 11.11], [3.233, 0.888, 13.833], [4.164, 3.02, 8.447], [10.049, 6.594, 11.611], [8.171, 9.328, 13.389], [4.05, 3.232, 5.299], [1.986, 6.135, 9.531], [5.555, 2.891, 5.884], [9.683, 9.565, 12.706], [9.461, 0.794, 8.73], [3.743, 1.508, 8.856], [9.966, 0.881, 7.2], [5.317, 9.346, 10.13], [0.534, 10.145, 6.888], [2.902, 4.169, 6.032], [2.411, 9.718, 8.627], [6.226, 6.529, 10.009], [6.595, 4.036, 5.372], [4.011, 2.489, 11.934], [0.008, 2.388, 6.924], [5.776, 7.709, 12.26], [6.037, 4.033, 12.016], [3.504, 5.12, 11.582], [5.951, 6.943, 14.859], [0.559, 6.25, 8.738], [9.084, 4.483, 5.97], [6.187, 8.049, 10.76], [1.488, 8.949, 7.542], [4.692, 3.832, 9.733], [8.576, 0.774, 6.39], [6.12, 1.372, 5.709], [6.996, 5.216, 7.671], [7.029, 0.372, 6.645], [2.039, 5.324, 10.956], [2.605, 8.134, 6.656], [6.599, 0.377, 8.269], [6.583, 7.89, 6.198], [1.834, 1.938, 18.335], [3.06, 9.058, 20.004], [6.549, 5.539, 23.693], [1.63, 0.291, 21.887], [4.43, 3.762, 19.609], [2.741, 9.038, 22.169], [8.309, 2.113, 20.045], [9.406, 3.789, 21.688], [5.505, 2.081, 19.429], [1.8, 5.62, 18.405], [7.216, 1.058, 14.748], [9.495, 3.75, 19.615], [4.106, 2.041, 23.657], [1.818, 9.063, 18.29], [0.154, 0.288, 23.274], [4.16, 0.292, 21.693], [9.355, 2.041, 23.648], [2.744, 2.041, 22.178], [7.99, 5.538, 22.165], [9.353, 5.544, 23.644], [6.55, 9.034, 23.693], [2.933, 3.756, 18.258], [1.297, 2.039, 23.701], [5.405, 0.285, 23.278], [4.157, 3.788, 21.694], [8.285, 9.013, 19.96], [3.111, 0.356, 18.136], [6.876, 3.786, 21.886], [4.492, 7.36, 19.657], [5.404, 7.286, 23.271], [2.827, 8.838, 16.454], [5.404, 3.787, 23.279], [7.992, 2.038, 22.17], [5.383, 4.294, 17.629], [2.995, 5.532, 20.076], [1.627, 3.789, 21.887], [5.567, 5.575, 19.862], [5.665, 8.988, 19.732], [9.404, 7.288, 21.682], [6.877, 0.287, 21.883], [0.219, 5.481, 19.754], [8.307, 0.214, 18.03], [6.853, 5.621, 18.331], [0.152, 3.789, 23.276], [7.128, 9.076, 18.064], [2.74, 5.54, 22.171], [1.296, 5.541, 23.695], [9.408, 0.292, 21.686], [9.447, 5.672, 15.5], [4.155, 7.286, 21.687], [6.549, 2.035, 23.697], [4.568, 0.272, 19.517], [0.278, 9.068, 19.753], [8.218, 3.97, 17.728], [9.616, 0.307, 19.498], [8.163, 5.419, 19.987], [0.453, 3.976, 17.696], [2.371, 2.302, 16.278], [8.196, 7.188, 18.075], [0.152, 7.288, 23.268], [0.622, 7.299, 18.01], [1.623, 7.289, 21.876], [4.107, 9.037, 23.643], [7.99, 9.038, 22.163], [3.926, 7.186, 16.202], [4.169, 4.082, 14.561], [6.874, 7.288, 21.876], [1.298, 9.036, 23.693], [9.671, 7.33, 19.523], [9.356, 9.039, 23.638], [4.105, 5.541, 23.648], [0.276, 2.143, 19.619], [7.826, 4.584, 10.898], [5.644, 2.458, 13.887], [6.832, 1.889, 17.528], [3.857, 3.601, 16.249], [0.952, 1.316, 14.713], [10.068, 8.126, 12.044], [2.853, 5.535, 16.424], [3.105, 7.24, 18.25], [5.087, 2.185, 16.092], [0.621, 0.279, 17.906], [9.62, 4.12, 16.356], [1.026, 6.006, 12.004], [5.686, 9.513, 14.185], [5.6, 7.218, 17.702], [3.021, 2.024, 20.071], [0.152, 10.076, 13.808], [5.63, 10.404, 17.69], [8.171, 7.1, 14.44], [4.059, 0.152, 15.904]]}, "structure_after_r2SCAN": {"cell_angstrom": [10.5, 10.5, 29.0], "elements": "O O Si O O O O Si Si O O Si O O O Si O O Si Si Si O O Si O O O Si O O Si Si O O O O O Si Si O O O Si Si O O Si O O Si O O O O O O O O O Si O Si Si O O O O Si Si O O Si Hf O O O Hf Hf O O O Hf O Hf O Hf Hf O O Hf Hf O O O O Hf O O O O Hf Hf O Hf Hf O O O O O O O O O Hf Hf Hf Hf O O O O O Hf O O Hf O O O O Hf O O O Hf Hf O O O Hf O O O Ca Ca Ca Nb Ca O O O O O Nb O O O O O O Ca Ca", "tags": "1000101110101100011011011111001100111011010100010001010111100101000010001122121211112122222221222112121221121122111212221221111111121222112212211111111111111111111", "positions_angstrom": [[1.52, 1.984, 12.236], [0.514, 7.755, 8.098], [7.578, 5.099, 6.136], [5.448, 2.96, 7.49], [9.887, 0.151, 11.337], [6.96, 9.418, 5.919], [9.922, 6.157, 9.938], [0.889, 2.488, 10.832], [2.654, 0.529, 9.554], [1.35, 4.02, 5.552], [10.227, 2.529, 15.127], [0.034, 3.964, 6.536], [1.312, 1.453, 9.649], [4.095, 7.698, 13.975], [3.249, 5.728, 5.782], [6.077, 6.374, 8.39], [7.47, 6.648, 5.562], [1.515, 3.9, 10.464], [9.146, 1.078, 10.299], [3.808, 7.034, 6.546], [3.039, 1.298, 12.301], [9.722, 2.595, 10.692], [5.039, 7.69, 5.717], [7.604, 10.007, 14.419], [8.916, 6.084, 12.341], [7.767, 8.862, 10.104], [7.521, 0.961, 10.515], [4.655, 3.926, 11.325], [6.71, 7.757, 7.823], [0.316, 5.029, 7.728], [6.829, 10.198, 9.715], [5.629, 7.951, 13.687], [4.504, 6.445, 7.92], [2.979, 3.756, 7.623], [8.024, 9.138, 15.718], [3.067, 0.195, 11.077], [3.45, 0.832, 13.737], [4.164, 3.02, 8.447], [10.179, 6.644, 11.556], [8.476, 9.268, 13.184], [4.05, 3.232, 5.299], [2.006, 6.162, 9.502], [5.555, 2.891, 5.884], [9.977, 9.537, 12.534], [9.461, 0.794, 8.73], [3.743, 1.508, 8.856], [9.966, 0.881, 7.2], [5.492, 9.361, 10.228], [0.534, 10.145, 6.888], [2.902, 4.169, 6.032], [2.411, 9.718, 8.627], [6.326, 6.538, 9.98], [6.595, 4.036, 5.372], [4.099, 2.469, 11.809], [0.008, 2.388, 6.924], [6.235, 7.652, 12.202], [6.153, 4.004, 11.862], [3.594, 5.149, 11.548], [6.331, 7.004, 14.807], [0.559, 6.25, 8.738], [9.084, 4.483, 5.97], [6.438, 8.058, 10.694], [1.488, 8.949, 7.542], [4.696, 3.886, 9.681], [8.576, 0.774, 6.39], [6.12, 1.372, 5.709], [6.996, 5.216, 7.671], [7.029, 0.372, 6.645], [2.128, 5.336, 10.919], [2.605, 8.134, 6.656], [6.599, 0.377, 8.269], [6.583, 7.89, 6.198], [2.355, 1.993, 18.091], [3.584, 9.09, 19.714], [7.097, 5.579, 23.394], [2.178, 0.331, 21.588], [4.966, 3.816, 19.315], [3.289, 9.078, 21.87], [8.841, 2.156, 19.734], [9.955, 3.83, 21.389], [6.029, 2.136, 19.097], [2.297, 5.644, 18.149], [7.601, 1.083, 14.433], [10.015, 3.785, 19.33], [4.655, 2.081, 23.358], [2.322, 9.09, 18.029], [0.703, 0.328, 22.975], [4.708, 0.332, 21.394], [9.904, 2.081, 23.349], [3.292, 2.081, 21.878], [8.539, 5.578, 21.866], [9.902, 5.584, 23.345], [7.099, 9.074, 23.394], [3.439, 3.792, 17.984], [1.846, 2.079, 23.402], [5.954, 0.325, 22.979], [4.706, 3.828, 21.394], [8.801, 9.024, 19.653], [3.594, 0.385, 17.878], [7.425, 3.826, 21.587], [5.007, 7.405, 19.374], [5.952, 7.326, 22.972], [3.252, 8.891, 16.163], [5.953, 3.827, 22.98], [8.541, 2.078, 21.871], [5.866, 4.384, 17.31], [3.544, 5.578, 19.771], [2.176, 3.829, 21.588], [6.109, 5.612, 19.588], [6.178, 9.051, 19.485], [9.953, 7.328, 21.382], [7.425, 0.327, 21.584], [0.754, 5.524, 19.491], [8.798, 0.253, 17.751], [7.35, 5.653, 18.037], [0.7, 3.829, 22.977], [7.6, 9.117, 17.846], [3.289, 5.581, 21.872], [1.845, 5.581, 23.396], [9.957, 0.333, 21.387], [9.953, 5.496, 15.089], [4.703, 7.326, 21.388], [7.098, 2.075, 23.398], [5.078, 0.336, 19.248], [0.782, 9.124, 19.427], [8.709, 3.996, 17.42], [10.122, 0.358, 19.198], [8.713, 5.484, 19.658], [0.95, 3.989, 17.455], [2.811, 2.332, 16.038], [8.703, 7.219, 17.699], [0.7, 7.328, 22.969], [1.109, 7.319, 17.711], [2.172, 7.329, 21.577], [4.655, 9.077, 23.344], [8.539, 9.078, 21.864], [4.374, 7.218, 15.978], [4.477, 4.032, 14.218], [7.423, 7.328, 21.577], [1.847, 9.076, 23.394], [10.166, 7.35, 19.207], [9.904, 9.079, 23.339], [4.654, 5.581, 23.349], [0.8, 2.152, 19.347], [7.975, 4.72, 10.944], [5.914, 2.344, 13.586], [7.327, 1.921, 17.194], [4.266, 3.641, 15.945], [1.249, 0.818, 15.046], [10.35, 8.222, 11.649], [3.33, 5.552, 16.159], [3.583, 7.29, 17.973], [5.53, 2.247, 15.812], [1.115, 0.336, 17.513], [10.132, 4.025, 16.079], [1.109, 5.984, 11.977], [6.032, 9.532, 14.032], [6.095, 7.284, 17.485], [3.572, 2.066, 19.78], [0.481, 9.875, 13.67], [6.116, 10.447, 17.415], [8.628, 7.18, 14.615], [4.512, 0.203, 15.72]]}, "run_times": ["melt and quench of 2 cells with the learned potential PET-MAD, 64 runs (163 atoms): 3,437 to 7,328 s each on 4 vCPUs (AMD EPYC).", "r²SCAN relaxation, 128 runs (163 atoms): 124 to 927 s each on 16 vCPUs (AMD EPYC, Intel Xeon).", "HSE06 single point, 4 runs (163 atoms): 582 to 1,084 s each on 16 vCPUs (AMD EPYC, Intel Xeon)."]}